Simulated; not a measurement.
{"formula": "Pd2PtGa", "space_group": "Fmmm", "property": "plasma frequency and Fermi velocity", "method": {"name": "r²SCAN", "program": "The DFT code and BoltzTraP2 26.3.1", "known_error": "In our tests on 28 metals, its plasma frequencies missed the measured ones by 13% in the median and were mostly too high, most of all in the magnets Fe and FeSn, at 1.7 and 2.6 times the measured."}, "notes": ["BoltzTraP2 interpolated the bands from 1963 irreducible k-points. The sums over the Fermi surface are at 300 K, without spin–orbit coupling. The plasma frequency is Drude's, unscreened. All electrons are taken to have one mean free path λ, which isn't calculated. Correlations that make electrons heavier are left out."], "structure": {"cell": {"a": 7.436, "b": 7.727, "c": 8.269}, "sites": [["Pd", "8f", 0.25, 0.25, 0.25], ["Pd", "8h", 0, 0.1921, 0], ["Pt", "8g", 0.3105, 0, 0], ["Ga", "8i", 0, 0, 0.2457]], "relaxed_in": "r²SCAN", "starting_structure": "a calculated one from the Alexandria database"}, "values": {"plasma_frequency_eV": 4.14, "rms_fermi_velocity_1e5_m_per_s": 4.04, "resistivity_times_mean_free_path_1e-16_ohm_m2": 14.0, "lowest_plasma_frequency_eV": 4.06, "highest_plasma_frequency_eV": 4.23, "resistivity_times_mean_free_path_along_best_axis_1e-16_ohm_m2": 12.4, "resistivity_times_mean_free_path_along_worst_axis_1e-16_ohm_m2": 16.0}, "ground_state": {"method": "r²SCAN", "program": "dft", "energy_above_hull_meV_per_atom": 8, "magnetic_order": "none"}, "notes_on_the_results": {"notes": ["The plasma frequency is 4.23 eV along a, 4.12 along b and 4.06 along c, with a root mean square of 4.14. On their own k-mesh, these sums have 0.59 states per eV and atom at the Fermi level.", "The resistivity times λ is 12.4 × 10⁻¹⁶ Ω m² along a, 14.3 along b and 16.0 along c, with a harmonic mean of 14.0."]}, "run_times": {"this_property": ["r²SCAN single point with band energies (8 atoms, 384 k-points, bands at 112 k-points): 16 s on 4 vCPUs (AMD EPYC).", "r²SCAN single point with band energies, 7 runs (8 atoms, 384 k-points): from 11 s (bands at 280 k-points) to 20 s (bands at 981 k-points) on 16 vCPUs (AMD EPYC), summing to 1.7 min.", "BoltzTraP2, band interpolation and Boltzmann transport, 4 runs (8 atoms): from 5 s (4 bands, 112 irreducible k-points) to 23 s (5 bands, 1,963 irreducible k-points) on 4 vCPUs (AMD EPYC), summing to 42 s.", "Together these used 31 vCPU-minutes."]}}